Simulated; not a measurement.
{"formula": "CsTlB2Cl8", "space_group": "R-3", "property": "effective masses", "method": {"name": "r²SCAN+rVV10 without spin–orbit coupling or phonons, as the bare bands' conductivity masses, averaged over each edge's carriers at 300 K", "program": "The DFT code and BoltzTraP2 26.3.1"}, "notes": ["A carrier's mass is the harmonic mean over directions.", "The distance to the next band is the least at one k-point, among the states within 0.1 eV of the edge.", "Spin–orbit coupling on its heavy atoms can change the masses markedly.", "Coordinates of k are in the reciprocal axes of the conventional cell.", "The remaining notes are on the crystal's structure and ground state.", "Without spin–orbit coupling, the gap in r²SCAN+rVV10 of a halide of Tl or Pb is typically about 10% too narrow.", "With spin–orbit coupling a gap in r²SCAN+rVV10 is usually too narrow, so it needn't be nearer the real one than the gap without."], "caution": "Some of these results are doubtful; see the notes after them.", "values": {"electron_mass_mₑ": 1.1, "electron_masses_by_direction_mₑ": {"in the ab plane": 0.89, "along c": 2.5}, "electron_density_of_states_mass_mₑ": 1.1, "effective_density_of_conduction_states_at_300_K_per_cm3": 2.8e+19, "conduction_bottom_at": "zone-boundary point k = (0, 0, 1.5)", "distance_to_the_next_conduction_band_eV": 0.27, "hole_mass_mₑ": 4.9, "hole_masses_by_direction_mₑ": {"in the ab plane": 3.6, "along c": 21}, "hole_density_of_states_mass_mₑ": 10, "effective_density_of_valence_states_at_300_K_per_cm3": 8.2e+20, "valence_top_at": "zone-boundary point k = (0, 0, 1.5)", "distance_to_the_next_valence_band_eV": 0.23}, "structure": {"cell": {"a": 6.359, "c": 28.023}, "sites": [["Cs", "3a", 0, 0, 0], ["Tl", "3b", 0, 0, 0.5], ["B", "6c", 0, 0, 0.2538], ["Cl", "6c", 0, 0, 0.32], ["Cl", "18f", 0.0276, 0.4376, 0.4354]], "relaxed_in": "r²SCAN+rVV10", "starting_structure": "a calculated one from the Alexandria database"}, "ground_state": {"method": "r²SCAN+rVV10", "program": "dft", "energy_above_hull_meV_per_atom": 8, "magnetic_order": "none"}, "notes_on_the_results": {"on_the_method": {"known_error": "We have no test on bands as narrow as its holes', whose masses depend strongly on the functional, and whose real carriers often hop as small polarons."}}, "run_times": {"this_property": ["r²SCAN+rVV10 single point with band energies, 5 runs (12 atoms, 32 k-points): from 7 s (bands at 35 k-points) to 19 s (bands at 320 k-points) on 16 vCPUs (Intel Xeon), summing to 78 s.", "r²SCAN+rVV10 single point with band energies (12 atoms, 32 k-points, bands at 1 k-point): 11 s on 4 vCPUs (Intel Xeon).", "BoltzTraP2, band interpolation and Boltzmann transport (12 atoms, 8 bands, 420 irreducible k-points): 5 s on 4 vCPUs (AMD EPYC).", "Together these used 22 vCPU-minutes."]}}